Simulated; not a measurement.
{"formula": "Ti6MoFe5", "space_group": "Immm", "property": "relaxed structure and formation energy", "method": {"name": "r²SCAN", "program": "dft", "known_error": "On magnetic metals in our tests, it missed measured formation enthalpies by 0.08 eV per atom and volumes by 2% on average. Its competing phases and elements may have used any of our builds. Put on one zero, their energies agreed within 0.13 meV per atom in nine of ten, but about one magnetic run in fifty ended in another state."}, "notes": ["A learned potential took the relaxation's first steps, and DFT finished it. No distortion of lower symmetry was looked for, except any that an order of spins or orbitals brings, so the crystal may be unstable against one.", "The hull is built from a list of measured and predicted phases of these elements, in the same method. Most of those were relaxed by a learned potential and then loosely by DFT, which in a few left the potential's cell as it was.", "In our tests the cohesive energies of 22 transition metals missed by 0.4 eV per atom on average, and a compound carries its elements' errors in proportion.", "The states at the Fermi level are averaged over about 0.1 eV.", "A label such as Ti1 counts that element's sites, in the structure's order.", "The formation energy is relative to ω-Ti (lower in r²SCAN than its usual form), bcc Mo and ferromagnetic bcc Fe.", "Our list of phases has no other structure of this formula, so none was compared.", "r²SCAN puts the magnetic metals Cr, Fe and Co too low in energy beside many of their compounds, so one that has been made can seem unstable, most of all where that element is among its competing phases. In our tests, the formation energies of CoSb, Co₂P, Zr₂Co, HfCo₂, FeGe, FeSi and Cr₃Si lay about 0.1 to 0.2 eV per atom above measured ones, but those of Pt's alloys with Cr or Fe (CrPt₃, FePt, FePt₃ and Fe₃Pt) lay about as far below.", "r²SCAN can give a metal moments that are too large, or that the real one lacks, and can choose the wrong order."], "values": {"formation_energy_eV_per_atom": -0.158, "energy_above_hull_meV_per_atom": 52, "cohesive_energy_eV_per_atom": 4.91, "band_gap_eV": 0.0, "states_at_fermi_level_per_eV_per_atom": 0.56, "unenhanced_sommerfeld_coefficient_mJ_per_K2_per_mol_of_atoms": 1.32, "density_g_per_cm3": 6.71, "volume_Å3_per_atom": 13.65, "magnetic_order": "ferrimagnetic", "kind_of_order_is_decided_in_this_method": true, "net_moment_μB_per_formula_unit": 2.24, "dimensions_of_bonding": 3, "is_polar": false, "nearest_neighbours_Å": {"Ti–Fe": 2.56, "Ti–Mo": 2.63}, "neighbours": {"Ti1": "6 Fe (4 at 2.59 and 2 at 2.64 Å), 2 Mo at 2.63 Å and 6 Ti (1 at 2.96, 4 at 3.02 and 1 at 3.10 Å)", "Ti2": "7 Fe at 2.56 to 2.62 Å, 1 Mo at 2.64 Å and 6 Ti at 2.96 to 3.07 Å", "Mo": "8 Ti (4 at 2.63 and 4 at 2.64 Å) and 6 Fe (4 at 3.02 and 2 at 3.03 Å)", "Fe1": "8 Ti (4 at 2.59 and 4 at 2.62 Å), 4 Fe at 3.01 Å and 2 Mo at 3.03 Å", "Fe2": "8 Ti (2 at 2.56, 4 at 2.62 and 2 at 2.64 Å), 4 Fe (2 at 2.98 and 2 at 3.03 Å) and 2 Mo at 3.02 Å", "Fe3": "8 Ti (4 at 2.59 and 4 at 2.60 Å) and 6 Fe (2 at 2.98, 2 at 3.01 and 2 at 3.03 Å)"}, "lowest_mixture_of_other_formulas": [{"formula": "TiFe", "space_group": "Pm-3m", "share_of_atoms": 0.833, "formation_energy_eV_per_atom": -0.228, "structure_is_from": "the Materials Project"}, {"formula": "Ti3Mo2", "space_group": "R-3m", "share_of_atoms": 0.104, "formation_energy_eV_per_atom": -0.101, "structure_is_by_analogy": true}, {"formula": "TiMo2", "space_group": "I4/mmm", "share_of_atoms": 0.062, "formation_energy_eV_per_atom": -0.147, "structure_is_from": "OQMD"}], "energy_above_that_mixture_meV_per_atom": 52}, "structure": {"cell": {"a": 4.247, "b": 6.059, "c": 12.732}, "sites": [["Ti", "4g", 0, 0.2557, 0], ["Ti", "8l", 0, 0.2469, 0.3311], ["Mo", "2b", 0, 0.5, 0.5], ["Fe", "2c", 0.5, 0.5, 0], ["Fe", "4i", 0, 0, 0.1681], ["Fe", "4j", 0.5, 0, 0.3326]], "relaxed_in": "r²SCAN", "before_relaxation": {"source": "a guess, made by putting other elements into a known structure and scaling its cell", "space_group": "Immm", "cell": {"a": 4.219, "b": 5.963, "c": 12.658}, "sites": [["Ti", "4g", 0, 0.25, 0], ["Ti", "8l", 0, 0.2502, 0.3334], ["Mo", "2b", 0, 0.5, 0.5], ["Fe", "2c", 0.5, 0.5, 0], ["Fe", "4i", 0, 0, 0.1678], ["Fe", "4j", 0.5, 0, 0.3334]]}}, "run_times": {"relaxation_and_ground_state": ["The learned potential PET-OMat, first guess at the structure, which DFT may not use (12 atoms): 8 s on 4 vCPUs (AMD EPYC).", "r²SCAN single point, 44 runs (12 atoms): from 15 s (192 k-points, light settings) to 68 s (192 k-points, spin-polarised, light settings) on 4 vCPUs, summing to 28 min.", "r²SCAN single point, 44 runs (spin-polarised): from 8 s (12 atoms, 192 k-points, light settings) to 63 s (12 atoms, 540 k-points) on 16 vCPUs, summing to 16 min.", "r²SCAN relaxation, 4 runs (12 atoms): from 6 s (240 k-points, 6 steps) to 39 s (192 k-points, spin-polarised, 12 steps) on 16 vCPUs (AMD EPYC), summing to 1.7 min.", "r²SCAN single point (12 atoms, 200 k-points, spin-polarised, light settings): 46 s on 4 vCPUs (AMD EPYC).", "r²SCAN single point with band energies (12 atoms, 540 k-points, bands at 210 k-points, spin-polarised): 43 s on 16 vCPUs (AMD EPYC).", "Together these used 7.0 vCPU-hours."]}}